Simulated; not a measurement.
{"formula": "Mg5(BO3)3F", "space_group": "Pnma", "property": "point defect", "of": {"defect": "F vacancy"}, "method": {"name": "DD-RSH-CAM supercell at one k-point, with the atoms held where r²SCAN left them after a search in PBEsol, and corrected for its size", "program": "VASP 6.6.1, with our DFT code for the band gap and the permittivities, and pydefect 0.10.1 for the correction", "known_error": "Seven anion vacancies' levels were 0.2 eV from measured ones on average."}, "notes": ["Charges from +1 to −1 were calculated, in a supercell of 144 atoms whose images lie 9.1 Å apart. There, at one mean-value k-point, away from Γ, VASP relaxed six defect structures with PBEsol, and then, with r²SCAN, the best at each charge that the defect held. A relaxation stops, often at its first step in the second functional, once it is predicted to gain under 4 meV more in the first or 8 meV in the second, and that gain is counted. One that runs out of steps may have up to 50 meV left. The size correction (after Kumagai and Oba) uses a static permittivity of 6.5 to 7.2 by axis.", "In our tests on nine oxides of Zn, Cd or main-group metals, DD-RSH-CAM's gap was always wider than the measured one, by 0.7 eV on average. So this gap may be too wide, and levels may lie nearer one edge or both than is given.", "The remaining notes are on the crystal's structure and ground state.", "The gap in r²SCAN is typically 20 to 30% too narrow, by our tests."], "structure": {"cell": {"a": 10.046, "b": 14.822, "c": 4.528}, "sites": [["Mg", "4c", 0.0808, 0.25, 0.0027], ["Mg", "8d", 0.1312, 0.0571, 0.4996], ["Mg", "8d", 0.1515, 0.6487, 0.4891], ["B", "4c", 0.2223, 0.25, 0.4538], ["B", "8d", 0.0743, 0.576, 0.0354], ["O", "4c", 0.2537, 0.25, 0.7486], ["O", "8d", 0.0079, 0.1352, 0.8112], ["O", "8d", 0.0542, 0.5546, 0.7431], ["O", "8d", 0.1845, 0.5455, 0.194], ["O", "8d", 0.2007, 0.171, 0.2975], ["F", "4c", 0.4427, 0.25, 0.1849]], "relaxed_in": "r²SCAN", "starting_structure": "a calculated one from the Materials Project"}, "values": {"host_band_gap_eV": 9.85, "stable_charges": [1, 0, -1], "transition_levels": [{"charges": "+1/0", "above_valence_band_eV": 6.41, "below_conduction_band_eV": 3.44}, {"charges": "0/-1", "above_valence_band_eV": 7.55, "below_conduction_band_eV": 2.3}]}, "ground_state": {"method": "r²SCAN", "program": "our DFT code", "energy_above_hull_meV_per_atom": 0, "magnetic_order": "none"}, "notes_on_the_results": {"notes": ["VASP then ran DD-RSH-CAM on three of the defect's structures and on the perfect cell, with the atoms held. Those are the states that were stable in r²SCAN or might become so, and the hybrid hasn't tested any other charge. The valence-band top is the perfect cell's highest level, moved by r²SCAN's step from its k-point to the true top, and the gap of 9.8 eV is DD-RSH-CAM's by our DFT code. DD-RSH-CAM's share of exact exchange falls from 100% at short range to 38% at long range, which is the inverse of the crystal's electronic permittivity, and is half way between at 0.3 Å.", "As the Fermi level rises through the gap, the defect's charge goes from +1 to 0, then −1. (+1/0) lies 6.41 eV above the valence-band top and 3.44 eV below the conduction-band bottom. (0/−1) lies 7.55 eV above the valence-band top and 2.30 eV below the conduction-band bottom.", "Counting from the valence-band top, the study from r²SCAN's energies, in HSE06's gap of 7.3 eV, has (+1/0) at 4.59 eV; (0/−1) at 5.58 eV. That puts (+1/0) 2.68 eV and (0/−1) 1.68 eV below HSE06's conduction-band bottom.", "At a charge of +1, its 3 nearest Mg (at first 1.98 Å away) move about 0.2 Å outwards. At a charge of 0, with one unpaired electron and 54% of the atoms' spin on three Mg and two O, its 3 nearest Mg (at first 1.98 Å away) move by under 0.05 Å on average. At a charge of −1, its 3 nearest Mg (at first 1.98 Å away) move about 0.1 Å inwards."]}, "run_times": {"this_property": ["Our DFT code, r²SCAN DFPT permittivity and Born charges with their ground state (72 atoms, 16 k-points, further k-points of its own for the field's response): 69 s on 16 vCPUs (AMD EPYC).", "Our DFT code, RPA@r²SCAN dielectric matrix at one q-point with its ground state (72 atoms, 2 k-points, 2,813 empty bands, 100 eV screening cutoff): 6.1 min on 16 vCPUs (AMD EPYC).", "Our DFT code, DD-RSH-CAM single point (72 atoms, 8 k-points): 2.9 min on 32 vCPUs (AMD EPYC).", "Our DFT code, DD-RSH-CAM's screened stand-in single point with band energies (72 atoms, 8 k-points, bands at 1 k-point): 3.5 min on 32 vCPUs (AMD EPYC).", "Our DFT code, r²SCAN single point (72 atoms, 16 k-points): 11 s on 16 vCPUs (AMD EPYC).", "Our DFT code, HSE06 single point with band energies (72 atoms, 8 k-points, bands at 1 k-point): 3.1 min on 32 vCPUs (AMD EPYC).", "Our DFT code, r²SCAN single point with band energies (72 atoms, 32 k-points, bands at 4 k-points): 20 s on 16 vCPUs (AMD EPYC).", "Our DFT code, r²SCAN DFPT Γ-point phonons, permittivity and Born charges with their ground state (72 atoms, 16 k-points, further k-points of its own for the field's response): 5.1 min on 16 vCPUs (AMD EPYC).", "pydefect, finite-size charge corrections, 7 runs: 3 to 4 s each on 4 vCPUs (AMD EPYC), summing to 22 s.", "Its runs, timed or not, include those on the perfect crystal, and the semilocal search for the defect's structures."]}}